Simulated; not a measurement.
{"formula": "SrSiP2", "space_group": "C2/c", "property": "band gap", "method": {"name": "HSE06, without phonons or spin–orbit coupling, but for the values that name the coupling", "program": "dft", "known_error": "In our tests on 150 semiconductors to which it gave 1 to 4 eV, HSE06 missed the measured gap by 0.3 eV on average, and was up to about 1 eV too narrow in ionic ones."}, "notes": ["HSE06's band edges were sought on its k-mesh, at points where the ground state's bands lie at or near their edges, and where its own levels pointed to a narrower gap. So a place that symmetry doesn't fix is usually taken from those bands, and is only rough.", "Coordinates of k are in the reciprocal axes of the conventional cell."], "structure": {"cell": {"a": 10.334, "b": 10.321, "c": 14.067, "beta": 100.64}, "sites": [["Sr", "8f", 0.027, 0.1792, 0.391], ["Sr", "8f", 0.2078, 0.4475, 0.115], ["Si", "8f", 0.1026, 0.1885, 0.6613], ["Si", "8f", 0.1451, 0.4365, 0.838], ["P", "4e", 0, 0.4273, 0.25], ["P", "4e", 0, 0.9421, 0.25], ["P", "8f", 0.0382, 0.3209, 0.9361], ["P", "8f", 0.1993, 0.0564, 0.5664], ["P", "8f", 0.2425, 0.1908, 0.2477]], "relaxed_in": "r²SCAN", "starting_structure": "a calculated one from the Alexandria database"}, "values": {"band_gap_eV": 1.56, "gap_type": "indirect", "valence_top_at": "near k = (0.19, 0.17, −0.11)", "conduction_bottom_at": "Γ", "least_direct_gap_eV": 1.6, "least_direct_gap_at": "Γ", "band_gap_with_spin_orbit_eV": 1.56}, "ground_state": {"method": "r²SCAN", "program": "dft", "energy_above_hull_meV_per_atom": 0, "band_gap_eV": 1.15, "magnetic_order": "none"}, "notes_on_the_results": {"notes": ["At their nearest, the two edges' k-points lie 0.16 Å⁻¹ apart.", "Spin–orbit coupling doesn't change the gap in r²SCAN on this structure, and so is taken not to change HSE06's."]}, "run_times": {"this_property": ["HSE06 single point with band energies (32 atoms, 18 k-points, bands at 5 k-points): 53 s on 32 vCPUs (AMD EPYC).", "r²SCAN+SOC single point with band energies (32 atoms, 16 k-points, with a search for the band edges over many further k-points): 34 s on 16 vCPUs (AMD EPYC).", "Together these used 37 vCPU-minutes.", "Of these, the runs added for a study of the band edges with spin–orbit coupling (methods run: r²SCAN+SOC) used 9.1 vCPU-minutes.", "A calculation may also rest on runs that weren't added for it."]}}